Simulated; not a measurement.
{"formula": "CrSb2", "space_group": "Pnnm", "property": "sound speeds, the Debye temperature, and rough estimates of the thermal conductivity", "method": {"name": "Christoffel's equation for sound, starting from the crystal as relaxed in RPBE", "program": "dft", "run_in": "RPBE", "by_quantity": ["Debye temperature, longitudinal speed of sound, transverse speed of sound: RPBE, from the elastic constants"], "in_general": "The elastic constants, from strained cells in the ground state's own method, give the speeds and the Debye temperature. Cahill's model gives the conductivity of a glass, and Slack's formula a rough one for the crystal, with no scattering calculated and the anharmonicity guessed from Poisson's ratio. In our test on 51 measured crystals, with r²SCAN's elastic constants, Slack's was typically off by a factor of 2.6, either way. The ground state's own program gives the stresses. Our own scripts fit the elastic constants to them, and apply the published formulas."}, "values": {"longitudinal_sound_speed_of_a_polycrystal_in_km/s": 4.13, "shear_sound_speed_of_a_polycrystal_in_km/s": 2.46, "Debye_mean_of_the_sound_speeds_in_km/s": 2.7, "highest_sound_speed_in_any_direction_in_km/s": 4.55, "lowest_sound_speed_in_any_direction_in_km/s": 1.92, "acoustic_impedance_of_a_polycrystal_in_MRayl": 28.4, "Debye_temperature_from_the_elastic_constants_in_K": 279, "least_lattice_thermal_conductivity_at_300_K_by_Cahill's_model_in_W/(m_K)": 0.58, "lattice_thermal_conductivity_at_300_K_by_Slack's_formula_in_W/(m_K)": null}, "structure": {"cell": {"a": 6.111, "b": 6.989, "c": 3.348}, "sites": [["Cr", "2a", 0, 0, 0], ["Sb", "4g", 0.1802, 0.3633, 0]], "relaxed_in": "RPBE", "starting_structure": "a measured one from the Crystallography Open Database"}, "notes_on_the_results": {"notes": ["Sound, from the elastic constants by the DFT code's RPBE: in a polycrystal 4.13 km/s lengthwise and 2.46 in shear, from a bulk modulus of 61.9 GPa, a shear modulus of 41.5 GPa and a density of 6.86 g/cm³. Its acoustic impedance is 28.4 MRayl.", "The three waves' speeds in km/s are 4.16, 2.91 and 2.66 along a; 4.40, 2.91 and 1.92 along b; 3.92, 2.66 and 1.92 along c. Over all directions they range from 1.92 to 4.55.", "Debye temperature: 279 K, from a mean speed of 2.70 km/s, which is over the single crystal's directions and weights the slowest waves most.", "Cahill's model gives 0.58 W/(m K) at 300 K for the conductivity that its lattice would have as a glass, which is roughly the least that it could have.", "In RPBE it is a metal, whose electrons carry and scatter heat, so Slack's estimate is left out."]}, "run_times": {"this_calculation": ["RPBE relaxation in a fixed cell for the elastic constants, 9 runs (12 atoms, 504 k-points, spin-polarised): from 43 s (3 steps) to 4.7 min (5 steps) on 16 vCPUs, summing to 22 min."]}}